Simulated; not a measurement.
{"formula": "CaCm2Te4", "space_group": "P2/m", "property": "band gap", "method": {"name": "HSE06, without phonons or spin–orbit coupling, but for the values that name the coupling", "program": "dft", "known_error": "We have no test on such magnets, and in our tests on four magnetic dioxides of actinides HSE06 missed the measured gap by 0.3 eV on average."}, "notes": ["Whether the gap is direct is judged in the zone of the magnetic cell, which is twice as large as the crystal's primitive cell and folds its bands.", "That is with the moments along c, and is only an estimate, since a magnet's band edges may be other states in the two methods.", "The remaining notes are on the crystal's structure and ground state.", "Nearly all the compounds of Cm from which the hull is built are copies of like elements' compounds, so a missing competing phase is likelier than usual.", "r²SCAN+rVV10 can choose the wrong magnetic order, or give one to a crystal that really has none."], "structure": {"cell": {"a": 7.623, "b": 4.453, "c": 7.674, "beta": 108.37}, "sites": [["Ca", "1a", 0, 0, 0], ["Cm", "1f", 0, 0.5, 0.5], ["Cm", "1g", 0.5, 0, 0.5], ["Te", "2m", 0.2475, 0, 0.7439], ["Te", "2n", 0.2581, 0.5, 0.2486]], "relaxed_in": "r²SCAN+rVV10", "starting_structure": "a calculated one, made by putting other elements into a structure from the Materials Project or the Crystallography Open Database, with its cell estimated from like compounds, by learned potentials and a fit to DFT's volumes"}, "values": {"band_gap_eV": 1.29, "gap_type": "direct", "least_direct_gap_eV": 1.29, "band_gap_with_spin_orbit_eV": 0.98}, "ground_state": {"method": "r²SCAN+rVV10", "program": "dft", "energy_above_hull_meV_per_atom": 39, "band_gap_eV": 1.03, "band_gap_with_spin_orbit_eV": 0.72, "magnetic_order": "antiferromagnetic"}, "notes_on_the_results": {"notes": ["The gap with spin–orbit coupling is HSE06's, less the 0.31 eV that the coupling takes from the gap in r²SCAN+rVV10 on this structure."]}, "run_times": {"this_property": ["HSE06 single point with band energies (14 atoms, 3×3×3 k-mesh, bands at 6 k-points, spin-polarised): 16 min on 16 vCPUs (Intel Xeon).", "PBEsol+U single point (14 atoms, 6 k-points, spin-polarised): 41 s on 4 vCPUs (Intel Xeon).", "HSE06 single point (14 atoms, 3×3×3 k-mesh, spin-polarised): 6.1 min on 16 vCPUs (AMD EPYC).", "Together these used 5.9 vCPU-hours."]}}